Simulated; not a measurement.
{"formula": "Ca3Mg2Ni2As4", "space_group": "P-3m1", "property": "electric field gradients and quadrupole couplings", "method": {"name": "r²SCAN", "program": "dft", "known_error": "In our tests on 74 crystals, none a known magnet or with a U, 83 quadrupole couplings lay typically 10% from the measured ones, but small ones can be far off, and in four salts with nearly degenerate d orbitals Fe's Mössbauer splittings were mostly 1.6 to 3 times too large."}, "notes": ["The gradients are those of the magnetic state, whose order, uneven filling of the orbitals or slight distortion can give a site a gradient or an asymmetry that the structure's symmetry forbids. An NQR line leaves out the hyperfine field of that order, which would split it."], "caution": "Some of these results are doubtful; see the notes after them.", "values": {"sites": null}, "structure": {"cell": {"a": 4.139, "c": 15.462}, "sites": [["Ca", "1a", 0, 0, 0], ["Ca", "2c", 0, 0, 0.2628], ["Mg", "2d", "1/3", "2/3", 0.4389], ["Ni", "2d", "1/3", "2/3", 0.8684], ["As", "2d", "1/3", "2/3", 0.1316], ["As", "2d", "1/3", "2/3", 0.6184]], "relaxed_in": "r²SCAN", "starting_structure": "a calculated one from the Alexandria database"}, "ground_state": {"method": "r²SCAN", "program": "dft", "energy_above_hull_meV_per_atom": 45, "magnetic_order": "ferromagnetic", "kind_of_order_is_decided_in_this_method": false}, "notes_on_the_results": {"notes": ["The gradients are for atoms at rest. Vzz is the tensor's principal value of largest size, in 10²¹ V/m², and η its asymmetry. C_Q is the size of eQVzz/h, for ⁷⁵As, which has spin 3/2 and Q = +311 mb (Stone, IAEA, INDC(NDS)-0833, 2021). A site's number counts its element's sites in the structure's order. None is given as a value, since a gradient at As didn't settle.", "The gradient at As1 didn't settle, since its Vzz of about −2.15 changes by 0.57 on a coarser mesh of k-points.", "At As2, Vzz = +6.51 along c (towards a neighbouring Mg) and η = 0, so ⁷⁵As has C_Q = 49.0 MHz and its NQR line at 24.5 MHz.", "By Löwdin's projections, As2's p orbital along the axis of Vzz holds 1.57 electrons, and the two across it 1.62 each on average. These counts move charge from anions to cations, so they compare only between sites with like neighbours, and to about 0.03 electron. In our tests an imbalance of under 0.2 electron followed the gradient poorly.", "Vzz at other sites: Ca1 −0.67, Ca2 −0.72, Mg +0.71, Ni +1.21. Vzz at Ni is unsure, since it changes much with the k-points.", "At another element's site that isn't called unsure, a coarser mesh of k-points may change the gradient by up to a quarter, or by 0.04 × 10²¹ V/m² where it is small.", "The remaining notes are on the crystal's structure and ground state.", "The magnetic order is undecided, since the lowest states are too close to rank with confidence. DFT often gives a metal weak moments that the real one lacks, so this one's may not be real."]}, "run_times": {"this_property": ["r²SCAN single point with electric field gradients, 2 runs (11 atoms, spin-polarised): 38 s (576 k-points) and 41 s (972 k-points) on 16 vCPUs (AMD EPYC).", "r²SCAN single point (11 atoms, 576 k-points, spin-polarised): 55 s on 16 vCPUs (AMD EPYC).", "Together these used 36 vCPU-minutes."]}}